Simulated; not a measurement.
{"formula": "Eu5Si3", "space_group": "I4/mcm", "property": "Mössbauer parameters", "of": {"nucleus": "151Eu"}, "method": {"name": "r²SCAN", "program": "dft", "known_error": "In our tests its isomer shifts missed 26 measured ones by 1.3 mm/s on average, of a range of 14."}, "notes": ["The parameters are for atoms at rest. Velocities are for the γ ray of 21.54 keV. The coupling is eQVzz, for the ground level's tabulated quadrupole moment Q of +903 mb (Stone, IAEA, INDC(NDS)-0833, 2021). A site's number counts its element's sites in the structure's order.", "The isomer shift is against EuF₃, from the density at the nucleus by a straight line that is fitted to the measured shifts of 26 sites. It spreads the shifts of Eu(II) about half as widely again as they are measured. For Eu(III) it has held only in oxides and a fluoride. Beside Cl and Br, r²SCAN left that ion partly divalent, and its shift 4 mm/s too low. We haven't compared this nucleus's calculated couplings with measured ones.", "Spin–orbit coupling is left out, which can move the gradients at and beside Eu. In our tests it moved some heavy elements' by next to nothing, and Bi's in Bi₂Se₃ by over half.", "The gradients are those of the magnetic state, whose order, uneven filling of the orbitals or slight distortion can give a site a gradient or an asymmetry that the structure's symmetry forbids.", "In a metal, Eu that is really trivalent or of intermediate valence can come out too nearly divalent, with a shift that is several mm/s too low.", "Where the asymmetry is near 1, the signs and Vzz's axis say little.", "The remaining notes are on the crystal's structure and ground state.", "r²SCAN puts Eu's filled 4f levels too high, which narrows the gap of a compound of divalent Eu or closes it, and its volume can be 5% too small.", "r²SCAN can choose the wrong magnetic order in a metal."], "values": {"sites": {"Eu1": {"isomer_shift_mm_per_s": -6.0, "quadrupole_coupling_mm_per_s": 19.26, "Vzz_1e21_V_per_m2": 15.3, "asymmetry": 0, "Vzz_axis": "along c"}, "Eu2": {"isomer_shift_mm_per_s": -7.0, "quadrupole_coupling_mm_per_s": 7.94, "Vzz_1e21_V_per_m2": 6.32, "asymmetry": 0.89, "Vzz_axis": "at 71° to its shortest bond (to Si)"}}, "mean_isomer_shift_mm_per_s": -6.8}, "structure": {"cell": {"a": 7.813, "c": 14.786}, "sites": [["Eu", "4c", 0, 0, 0], ["Eu", "16l", 0.1772, 0.6772, 0.1461], ["Si", "4a", 0, 0, 0.25], ["Si", "8h", 0.3906, 0.8906, 0]], "relaxed_in": "r²SCAN", "starting_structure": "a calculated one from the Materials Project"}, "ground_state": {"method": "r²SCAN", "program": "dft", "energy_above_hull_meV_per_atom": 0, "magnetic_order": "ferromagnetic"}, "notes_on_the_results": {"notes": ["No hyperfine field is given, since in our tests at Eu and Gd its contact part was 3 to 8 times the whole measured field."]}, "run_times": {"this_property": ["r²SCAN single point with electric field gradients, 2 runs (16 atoms, spin-polarised): 49 s (200 k-points) and 1.8 min (432 k-points) on 16 vCPUs (AMD EPYC)."]}}